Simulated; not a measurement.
{"formula": "K3NpTi2O8", "space_group": "P-3m1", "property": "relaxed structure and formation energy", "method": {"name": "r²SCAN+U (U = 1 eV on Np and 1.4 eV on Ti)", "program": "dft", "known_error": "On 18 oxides and halides of Np and Pu in our tests, each left out of the fit of its elements' energies, it missed measured formation enthalpies by 0.04 eV per atom on average, but, partly against estimated enthalpies, it put some halides 0.05 to 0.27 too low."}, "notes": ["A learned potential took the relaxation's first steps, and DFT finished it. No distortion of lower symmetry was looked for, except any that an order of spins or orbitals brings, so the crystal may be unstable against one.", "The values with spin–orbit coupling rest on a further run, with no atom moved and the spins started along c. All the others leave it out.", "The hull is built from a list of measured and predicted phases of these elements, in the same method. Most of those were relaxed by a learned potential and then loosely by DFT, which in a few left the potential's cell as it was.", "The energies of the metals with a U, and of O₂, F₂ and Cl₂, each have a shift that is fitted to measured formation enthalpies.", "A label such as K1 counts that element's sites, in the structure's order.", "The formation energy is relative to bcc K, Np's fitted energy, Ti's fitted energy and O₂'s fitted energy.", "Our list of phases has no other structure of this formula, so none was compared.", "The moments on neptunium are the spins alone, without the orbital moment, which opposes the spin and is usually as large or larger. The real moments on neptunium, and their order, may be quite different, or they may vanish.", "Neptunium has no stable isotope, so this crystal is radioactive.", "The formation energy isn't corrected for spin–orbit coupling.", "In our tests on NpO₂ and PuO₂, the gap in r²SCAN+U was 0.9 to 1.4 eV too narrow (against the measured gaps in McCleskey et al., J. Appl. Phys. 113, 013515, 2013).", "With spin–orbit coupling a gap in r²SCAN+U is usually too narrow, so it needn't be nearer the real one than the gap without.", "r²SCAN+U can choose the wrong magnetic order, or give one to a crystal that really has none."], "caution": "Some of these results are doubtful; see the notes after them.", "values": {"formation_energy_eV_per_atom": -2.845, "energy_above_hull_meV_per_atom": 81, "band_gap_eV": 1.45, "gap_is_direct": true, "least_direct_gap_eV": 1.45, "density_g_per_cm3": 4.12, "volume_Å3_per_atom": 16.64, "magnetic_order": "ferromagnetic", "kind_of_order_is_decided_in_this_method": false, "net_moment_μB_per_formula_unit": 2.0, "band_gap_with_spin_orbit_eV": 1.15, "dimensions_of_bonding": 3, "is_polar": false, "nearest_neighbours_Å": {"Ti–O": 1.69, "Np–O": 2.14, "K–O": 2.5}, "neighbours": {"K1": "12 O (6 at 3.03 and 6 at 3.45 Å)", "K2": "10 O (1 at 2.50, 6 at 2.99 and 3 at 3.15 Å)", "Np": "6 O at 2.14 Å [NpO₆ octahedron]", "Ti": "4 O (1 at 1.69 and 3 at 1.87 Å) [TiO₄ tetrahedron, uneven bonds, angles 106 to 113°]", "O1": "1 Ti at 1.69 Å and 4 K (1 at 2.50 and 3 at 3.45 Å)", "O2": "1 Ti at 1.87 Å, 1 Np at 2.14 Å and 4 K (2 at 2.99, 1 at 3.03 and 1 at 3.15 Å)"}, "shortest_distances_of_other_pairs_Å": {"K–Ti": 3.35, "K–Np": 3.7, "Np–Ti": 3.98}, "lowest_mixture_of_other_formulas": [{"formula": "K2Ti3O7", "space_group": "P2_1/m", "share_of_atoms": 0.429, "formation_energy_eV_per_atom": -3.028, "structure_is_by_analogy": true}, {"formula": "K2NpO4", "space_group": "I4/mmm", "share_of_atoms": 0.25, "formation_energy_eV_per_atom": -2.67, "structure_is_from": "the Materials Project"}, {"formula": "K2TiO3", "space_group": "Cmcm", "share_of_atoms": 0.214, "formation_energy_eV_per_atom": -2.654, "structure_is_from": "the Materials Project"}, {"formula": "NpO2", "space_group": "Fm-3m", "share_of_atoms": 0.107, "formation_energy_eV_per_atom": -3.662, "structure_is_from": "the Materials Project"}], "energy_above_that_mixture_meV_per_atom": 81}, "structure": {"cell": {"a": 5.972, "c": 7.544}, "sites": [["K", "1a", 0, 0, 0], ["K", "2d", "1/3", "2/3", 0.3207], ["Np", "1b", 0, 0, 0.5], ["Ti", "2d", "1/3", "2/3", 0.7647], ["O", "2d", "1/3", "2/3", 0.9892], ["O", "6i", 0.1662, 0.8338, 0.6689]], "relaxed_in": "r²SCAN+U (U = 1 eV on Np and 1.4 eV on Ti)", "before_relaxation": {"source": "a calculated one from the Alexandria database", "space_group": "P-3m1", "cell": {"a": 6.046, "c": 7.695}, "sites": [["K", "1a", 0, 0, 0], ["K", "2d", "1/3", "2/3", 0.3055], ["Np", "1b", 0, 0, 0.5], ["Ti", "2d", "1/3", "2/3", 0.7534], ["O", "2d", "1/3", "2/3", 0.9758], ["O", "6i", 0.1657, 0.8343, 0.6641]]}}, "notes_on_the_results": {"notes": ["The lowest orders that were compared lie within 1 meV per magnetic atom of each other, so in this method the crystal would order only below about 10 K, if at all, unless other pairs of spins couple more strongly.", "Through its 6 O, Np shares corners with 6 Ti. Through its 4 O, Ti shares corners with 3 Np. That count leaves out K.", "The magnetic order is undecided, since the lowest states are too close to rank with confidence.", "The gap depends on the order: in r²SCAN+U and on the same k-points, another state, with opposed spins and no net moment, has a gap that is 0.26 eV wider.", "Occupations of the f and d shells' natural orbitals, out of 1 for each spin, with U = 1 eV on Np and 1.4 eV on Ti: Np, majority 1.00, 0.99, 0.26 × 2, 0.18, 0.11 × 2 and minority 0.17 × 3, 0.09 × 2, 0.06, 0.00; Ti, 0.30, 0.26 × 2, 0.18 × 2 in both spins. These 5f orbitals are found without spin–orbit coupling, which would mix them, so the real states are combinations of them.", "The electrons with a U may settle in several states, and this is the lowest that a search found in this cell.", "The band gap is direct, at A. Both edges of the gap belong to the majority spin."]}, "run_times": {"relaxation_and_ground_state": ["The learned potential PET-OMat, first guess at the structure, which DFT may not use (14 atoms): 11 s on 4 vCPUs (AMD EPYC).", "r²SCAN+U single point, 8 runs: from 3 s (14 atoms, 36 k-points, light settings) to 26 s (28 atoms, 18 k-points, spin-polarised, light settings) on 4 vCPUs, summing to 2.0 min.", "r²SCAN+U single point, 5 runs (spin-polarised): from 15 s (14 atoms, 240 k-points) to 66 s (28 atoms, 144 k-points) on 16 vCPUs (Intel Xeon), summing to 2.3 min.", "r²SCAN+U search for the lowest filling of the orbitals, 2 runs (14 atoms, 18 k-points, spin-polarised, light settings): 8 to 13 s each on 4 vCPUs.", "r²SCAN+U relaxation (14 atoms, 36 k-points, spin-polarised, 7 steps): 42 s on 4 vCPUs (AMD EPYC).", "r²SCAN+U single point with band energies, 2 runs (14 atoms, 288 k-points, spin-polarised): 14 s (bands at 7 k-points) and 21 s (bands at 38 k-points) on 16 vCPUs (Intel Xeon).", "r²SCAN+U single point with band energies (14 atoms, 36 k-points, bands at 9 k-points, spin-polarised): 31 s on 4 vCPUs (Intel Xeon).", "r²SCAN+U+SOC single point with band energies, 2 runs (14 atoms, 36 k-points): 26 s (bands at 9 k-points) and 2.2 min (with a search for the band edges over many further k-points) on 16 vCPUs (Intel Xeon).", "Together these used 1.7 vCPU-hours."]}}